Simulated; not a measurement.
{"formula": "La3Mg2Pt2AuIn", "space_group": "Amm2", "property": "optical response and colour of a metal", "method": {"name": "r²SCAN", "program": "dft", "known_error": "In our tests on 21 metals, its reflectance near 633 nm missed the measured one by 4 percentage points in the median, but by 19 to 28 in copper, TiN and AuAl₂, and in an earlier test by 38 in VN."}, "notes": ["The spectrum is that of independent particles, without local fields or spin–orbit coupling. The free electrons' damping isn't calculated, but taken as 0.1 eV. The transitions between bands are smeared by 0.1 eV, and their lifetimes, which would smooth peaks and dips, are left out.", "A reflectance is a flat surface's at normal incidence, and the colour is that of its mirror reflection in daylight. They and ε are means over polarisations. The film is free-standing and has that mean ε, and the sunlight is AM1.5G. The sphere is far smaller than the wavelength, and a value for a range is a mean over photon energy.", "r²SCAN misplaces the f levels of La, so the transitions from or to them are unreliable.", "The lowest plasmon is taken as the first energy at which ε₁ rises through zero with an ε₂ under 2, or under 5 if that zero is sharp. The strongest peak of energy loss can lie far higher. Over 8 eV ε₁ often grazes zero, so the plasmon can be many eV wide, and another zero could have counted. Its energy hasn't been tested against measurement."], "structure": {"cell": {"a": 4.192, "b": 13.377, "c": 7.757}, "sites": [["La", "2a", 0, 0, 0], ["La", "4d", 0, 0.2079, 0.3626], ["Mg", "4e", 0.5, 0.1214, 0.694], ["Pt", "4e", 0.5, 0.1685, 0.0694], ["Au", "2a", 0, 0, 0.5919], ["In", "2b", 0.5, 0, 0.335]], "relaxed_in": "r²SCAN", "starting_structure": "a calculated one from the Open Quantum Materials Database"}, "values": {"unscreened_plasma_energy_of_free_electrons_eV": 3.15, "least_unscreened_plasma_energy_over_polarisations_eV": 2.31, "polarisation_of_plasmon_and_onset": "along a", "lowest_plasmon_eV": 11.95, "interband_onset_eV": null, "reflectance_percent": {"450 nm": 47, "550 nm": 56, "633 nm": 59, "650 nm": 58}, "permittivity_at_633_nm": {"ε1": -4.8, "ε2": 20}, "interband_ε2": {"0.5 eV": 78, "0.75 eV": 42, "1 eV": 34, "1.25 eV": 25, "1.5 eV": 25, "2 eV": 19, "3 eV": 9.3, "5 eV": 6.7}, "plasmonic_quality_−ε1/ε2_at_633_nm": 0.24, "colour_CIELAB": {"L*": 80, "a*": 0, "b*": 9, "C*": 9}, "sunlight_absorbed_by_an_opaque_piece_percent": 41, "daylight_through_a_10_nm_film_percent": 28, "width_of_hyperbolic_range_eV": 0.0, "absorption_of_a_small_sphere_in_water_um2_per_um3": {"400 to 700 nm": 21, "700 to 1350 nm": 5.7}, "mean_interband_ε2_from_800_to_2500_nm": 37}, "ground_state": {"method": "r²SCAN", "program": "dft", "energy_above_hull_meV_per_atom": 0, "magnetic_order": "none"}, "notes_on_the_results": {"notes": ["The free electrons' plasma energy is 3.15 eV (4.2 along a, 2.6 along b and 2.3 along c). The plasmon is given for light polarised along a, where the crystal conducts best. That polarisation's ε₁ first rises through zero at 2.44 eV, but with an ε₂ of 8.3 that is too damped to count as a plasmon. The lowest zero that is sharp, or has little loss, is the plasmon at 11.95 eV.", "For light polarised along a, the ε₂ of the transitions between bands is already over 1 at 0.3 eV, the lowest energy that is looked at, so no onset is given. A clear window, in which it stays under 1 just above the plasmon, is looked for only where the plasmon lies under 5 eV.", "At 633 nm, depending on the polarisation, it reflects 57% along a, 61% along b and 59% along c, a contrast of 4 points.", "The absorption of a small sphere of it in water has no strong, clear peak between 0.5 and 5 eV, but rises to 77 μm² per μm³ by 5 eV. The sphere's plasmon needs ε₁ near −3.5 and a small ε₂.", "From 2.44 eV to 3.98 eV, ε₁ is negative for one polarisation and positive for another, and that is the widest of several such stretches. But to count as hyperbolic it has to be larger in size than ε₂ in both, and no such range is 0.05 eV wide. Within that stretch it comes nearest at 2.80 eV, where ε is 3.3 + 8.9i along a, −3.2 + 9.2i along b and −4.0 + 8.7i along c."]}, "run_times": {"this_property": ["r²SCAN single point with independent-particle optics (9 atoms, 324 k-points, 169 bands, k·p interpolation between the k-points): 3.8 min on 4 vCPUs (AMD EPYC)."]}}